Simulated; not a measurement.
{"formula": "CaPtIrO6", "space_group": "P-31c", "property": "refractive index and optical absorption", "method": {"name": "r²SCAN by independent particles, moved to HSE06's gap, without excitons, local fields, phonons or spin–orbit coupling", "program": "dft", "known_error": "We have no test on magnets, and in our tests on 54 other crystals with direct gaps over 1.2 eV, it missed the refractive index measured below the gap by 3% on average."}, "notes": ["Spin–orbit coupling, which is left out, may change the gap and this spectrum.", "The onsets share the error of HSE06's gap. In our one test on a magnet of a 4d or 5d metal HSE06's gap was about 2 eV wider than the measured one, and in 44 magnetic insulators of 3d metals it missed by 0.7 eV on average.", "The remaining notes are on the crystal's structure and ground state.", "The magnetic orders were compared without spin–orbit coupling, which is strong on Ir, and can change which is lowest.", "r²SCAN can choose the wrong magnetic order, or give one to a crystal that really has none."], "caution": "Some of these results are doubtful; see the notes after them.", "values": {"refractive_index_at_long_wavelengths": 2.79, "electronic_permittivity": 7.78, "refractive_index_at_589_nm": 3.09, "refractive_index_at_589_nm_by_polarisation": {"across c": 3.51, "along c": 2.09}, "birefringence_at_long_wavelengths": 0.456, "birefringence_at_589_nm": 1.424, "abbe_number": null, "onset_of_direct_absorption_at_1_per_μm_eV": 1.7, "onset_above_band_gap_eV": 0.27, "onset_of_direct_absorption_at_10_per_μm_eV": 1.8, "direct_absorption_at_589_nm_per_μm": 65, "efficiency_of_an_ideal_solar_cell_0.5_μm_thick_by_direct_absorption_percent": 23.6}, "structure": {"cell": {"a": 5.213, "c": 9.876}, "sites": [["Ca", "2b", 0, 0, 0], ["Pt", "2c", "1/3", "2/3", 0.25], ["Ir", "2d", "2/3", "1/3", 0.25], ["O", "12i", 0.0083, 0.3682, 0.6434]], "relaxed_in": "r²SCAN", "starting_structure": "a calculated one from the Alexandria database"}, "ground_state": {"method": "r²SCAN", "program": "dft", "energy_above_hull_meV_per_atom": 11, "magnetic_order": "antiferromagnetic"}, "notes_on_the_results": {"notes": ["Every transition is moved up by 0.94 eV, which makes the least direct gap 1.64 eV, as in HSE06. The band gap in HSE06 is 1.43 eV, and without phonons nothing is absorbed between the two.", "The transition across r²SCAN's least direct gap, at L, is forbidden or nearly so: its Kane energy 2|p|²/m is under 0.01 eV. No transition at that point up to 3.0 eV higher has a mean Kane energy of 1 eV.", "The polarisations' onsets lie close together: their spread, from where one reaches 1 per μm to where all do, is 0.01 eV.", "Up to 9 eV, the mean ε₂, smoothed, has 5 peaks, of which the lowest in energy and the most prominent are 17 at 2.1 eV, 4.5 at 4.0 eV, 7.0 at 6.4 eV and 9.3 at 7.9 eV.", "Light of 589 nm lies above the direct gap, so the index there is the real part of a complex one, which we haven't tested and which can change fast with the wavelength. The mean index doesn't rise from 656 nm to 486, where it is 4.58 and 1.07, so it has no Abbe number.", "Sunlight (AM1.5G) offers 31.7 mA/cm² above the band gap of 1.43 eV, of which a film 500 nm thick on a mirror, with no reflection at its front, absorbs 22.8 by direct transitions. With only the radiative loss of a perfect absorber with that gap, a film's efficiency would be 23.6%. That is as uncertain as the absorption near the edge.", "The shift exceeds the gap that it corrects, so the strength of the absorption near the edge is uncertain. Where that absorption is strong, the index is uncertain too, even at long wavelengths. In a magnet one shift for all transitions is crude, and those within an ion's own shell, which colour many such crystals, are missing. If p, d or f levels of Pt and Ir form a band edge, spin–orbit coupling mixes them, which can brighten a weak or forbidden transition, though not one that parity forbids.", "HSE06 can hold up moments and open a false gap in a compound of a 4d or 5d metal that is really a metal, as many ruthenates and molybdates are.", "The remaining notes are on the crystal's structure and ground state.", "Without a U, the gap in r²SCAN of a compound with moments on an open d shell can be several times too narrow."]}, "run_times": {"this_property": ["HSE06 single point with band energies (18 atoms, 48 k-points, bands at 4 k-points, spin-polarised): 99 s on 16 vCPUs (AMD EPYC).", "r²SCAN single point with independent-particle optics, 2 runs (18 atoms, 196 k-points, spin-polarised): 32 s (1 k-point for the optics, 54 empty bands) and 10 min (82 empty bands) on 16 vCPUs (AMD EPYC).", "Together these used 3.3 vCPU-hours."]}}